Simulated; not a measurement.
{"formula": "Ca2PdPt2", "space_group": "Immm", "property": "Bader charges", "method": {"name": "r²SCAN, with Bader's analysis of the density", "program": "our DFT code", "known_error": "In our tests on over 100 crystals, our DFT code's and VASP's mean charges of an element differed by 0.01 e in the median, and by about 0.3 e at most, in perchlorates, where our DFT code's match a calculation with all the electrons."}, "notes": ["A Bader charge is not an oxidation state: in a salt it's usually smaller, and in an alloy it also counts how the atoms share the space.", "Our own script averages the atoms' charges, and gives any maximum of the density on a bond between two like atoms of a non-metal or metalloid to those atoms.", "Electrons between the atoms, as in an electride, count as an atom's unless the density has a maximum there.", "The values leave out spin–orbit coupling."], "structure": {"cell": {"a": 4.529, "b": 5.43, "c": 8.485}, "sites": [["Ca", "4i", 0, 0, 0.3029], ["Pd", "2b", 0, 0.5, 0.5], ["Pt", "4g", 0, 0.2588, 0]], "relaxed_in": "r²SCAN", "starting_structure": "a calculated one from the Alexandria database"}, "values": {"mean_charges_e": {"Ca": 1.4, "Pd": -0.58, "Pt": -1.11}, "mean_basin_volumes_Å3": {"Ca": 13.5, "Pd": 24.0, "Pt": 26.6}}, "ground_state": {"method": "r²SCAN", "program": "our DFT code", "energy_above_hull_meV_per_atom": 3, "magnetic_order": "none"}, "run_times": {"this_property": ["Our DFT code, r²SCAN single point with Bader charges (5 atoms, 864 k-points): 17 s on 4 vCPUs (AMD EPYC)."]}}